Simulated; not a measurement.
{"material": "amorphous Ge₃₇Te₃₀S₁₉Se₁₄", "family": "selector and phase-change alloys", "design": {"base": "Ge", "second": "S", "second_percent": 19, "third": "Se", "third_percent": 14, "fourth": "Te", "fourth_percent": 30}, "nominal_atomic_percent": {"Ge": 37.0, "S": 19.0, "Se": 14.0, "Te": 30.0}, "method": "One cell of this glass, which learned potentials quenched from the melt and DFT then relaxed. One cell's values scatter about the glass's. The melts were cooled under a load, which was chosen to bring six trial glasses near their measured densities. So fast a quench leaves more disorder than a real glass has, and the composition may really crystallise or unmix. VASP then calculated the cells in r²SCAN+rVV10 at one k-point, without spin. A cell counts as relaxed if no force is over 0.15 eV/Å. A learned potential proposes how the ions follow a strain or a field, and directions in which it slides are pinned. That can leave one cell's modulus a fifth too high. The moduli are Voigt's averages, an upper bound. Neighbours are counted within 0.4 Å of the sum of their covalent radii but not across four-membered rings, and their means are over the atoms. The mean bond length averages each kind of bond's median. The formation energy is from the elements' crystals and molecules, whose runs had their own cutoff and k-meshes, with no correction. The electrons' responses are plain r²SCAN's. The spectrum is of independent electrons on a finer mesh, with the empty bands raised by HSE06's shift. Tauc's line is fitted where α is 100,000 to 400,000 per cm. The index is at 1550 nm, from that spectrum alone. The index leaves out the defects' absorption, below the Tauc gap or under 0.25 eV in r²SCAN. A nearly gapless cell's index can be a fifth from the others'.", "check_against_measurements": {"summary": "Against measurements on chalcogenide films and glasses, this method's mean error, and its root-mean-square error in a change, were: density 3% low and 4% (32 cases, and 1 with no value); Young's modulus 14% low and 20% (32 cases); index 7% high and 11% (18 cases); dielectric constant κ 4% high and 24% (8 cases, and 2 with no value); Tauc gap 22% low and 29% (27 cases). Over amorphous materials of all sorts, they were 1% high and 2% for 50 bond lengths, and 1% high and 13% for 53 coordination numbers. Between like materials the Tauc gap did no better than predicting no change. There were too few cases to judge dielectric constant κ. No formation energy or thermal conductivity was compared.", "properties": {"density": {"bar": "met", "least_change_taken_as_resolved": "10%"}, "Young's modulus": {"bar": "missed, with an error in a change of 20%, against a bar of 13% and 44% for predicting no change", "least_change_taken_as_resolved": "22%"}, "refractive index": {"bar": "missed, with an error in a change of 11%, against a bar of 3.5% and 22% for predicting no change", "least_change_taken_as_resolved": "13%"}, "mean bond length": {"bar": "missed, with an error in a change of 2.7% among films, against a bar of 2% and 22% for predicting no change", "least_change_taken_as_resolved": "4%"}, "mean coordination number": {"bar": "missed, with an error in a change of 13% (15% among films), against a bar of 10% and 69% for predicting no change", "least_change_taken_as_resolved": "17%"}}, "failed": {"Tauc gap, between like materials": "an error in a change of 29%, against a bar of 9% and 24% for predicting no change"}}, "atoms_in_the_cell": {"Ge": 37, "S": 19, "Se": 14, "Te": 30}, "density_g_per_cm3": 4.373, "youngs_modulus_gpa": 16.97, "mean_coordination": 2.74, "mean_bond_length_angstrom": 2.474, "formation_energy_ev_per_atom": -0.08, "static_dielectric_constant": 15.841, "refractive_index": 3.189, "tauc_gap_ev": 0.918, "bulk_modulus_gpa": 12.719, "shear_modulus_gpa": 6.641, "electronic_dielectric_constant": 9.101, "hse06_gap_between_levels_at_gamma_ev": 0.859, "failures": [], "structure_from_the_learned_potential": {"cubic_cell_side_angstrom": 14.574, "positions_angstrom": {"Ge": [[2.511, 11.833, 11.058], [5.278, 3.005, 9.749], [5.263, 11.344, 1.484], [2.29, 4.143, 8.233], [6.46, 1.859, 12.705], [3.456, 14.153, 13.988], [8.097, 10.411, 4.958], [11.645, 10.368, 3.452], [6.197, 7.828, 7.044], [14.181, 1.811, 1.997], [14.521, 14.47, 6.245], [9.806, 7.074, 5.995], [12.11, 10.225, 7.997], [5.35, 5.497, 7.2], [6.662, 5.688, 0.462], [2.912, 7.253, 10.912], [3.936, 8.031, 1.031], [2.174, 1.653, 2.056], [0.48, 5.052, 3.267], [11.22, 0.832, 1.929], [5.15, 10.829, 8.872], [2.773, 11.334, 1.536], [9.011, 0.755, 13.218], [11.878, 13.143, 5.852], [12.205, 2.965, 11.196], [11.175, 3.952, 4.099], [8.974, 7.052, 3.581], [11.435, 1.395, 12.933], [0.157, 5.763, 10.58], [13.492, 7.717, 2.795], [11.723, 12.682, 13.93], [14.126, 2.039, 9.003], [1.292, 8.801, 2.696], [4.834, 10.918, 5.592], [14.286, 9.519, 9.842], [4.475, 2.609, 5.705], [2.846, 14.32, 3.555]], "S": [[3.245, 7.654, 3.111], [13.979, 12.45, 5.418], [6.125, 8.879, 5.029], [5.83, 9.261, 0.84], [12.429, 0.744, 5.993], [1.79, 12.969, 0.385], [2.336, 4.859, 10.35], [1.759, 10.957, 3.451], [12.086, 8.978, 9.859], [4.688, 3.135, 11.878], [14.282, 5.986, 1.419], [13.169, 14.432, 2.47], [5.759, 5.167, 9.37], [6.372, 3.986, 6.013], [0.184, 3.721, 7.62], [3.121, 5.575, 6.75], [4.635, 8.697, 8.354], [3.178, 1.719, 0.029], [14.288, 10.72, 7.969]], "Se": [[0.396, 14.445, 8.587], [13.111, 14.276, 12.875], [0.007, 2.599, 11.26], [11.763, 2.124, 9.016], [0.034, 6.67, 4.871], [9.991, 13.759, 0.697], [1.094, 7.749, 9.12], [2.916, 11.695, 8.717], [6.504, 11.808, 7.259], [13.59, 3.184, 4.029], [10.463, 12.533, 4.073], [2.054, 9.384, 0.257], [1.673, 1.166, 5.256], [3.519, 2.133, 8.382]], "Te": [[9.667, 4.63, 13.343], [6.103, 0.444, 5.789], [6.308, 11.232, 11.119], [12.205, 2.894, 0.493], [9.682, 1.826, 3.748], [7.216, 3.155, 0.402], [10.742, 12.385, 8.069], [11.671, 5.493, 11.488], [10.658, 4.678, 6.541], [6.72, 5.871, 3.09], [0.195, 10.991, 11.89], [6.992, 1.159, 9.256], [8.485, 7.088, 13.755], [10.926, 5.876, 2.373], [2.983, 14.338, 11.474], [4.074, 10.179, 12.3], [12.198, 8.84, 14.236], [1.078, 6.796, 12.858], [8.555, 7.965, 8.087], [4.236, 6.027, 14.036], [9.318, 13.588, 11.217], [5.235, 1.161, 3.274], [9.186, 9.446, 2.542], [6.408, 12.179, 3.687], [10.198, 11.233, 12.47], [11.896, 8.663, 5.889], [2.827, 4.032, 2.932], [8.475, 2.818, 11.053], [13.062, 11.082, 0.911], [5.896, 13.253, 14.423]]}}, "structure_relaxed_by_dft": {"cubic_cell_side_angstrom": 14.621, "positions_angstrom": {"Ge": [[2.486, 11.826, 11.18], [5.221, 2.961, 9.762], [5.267, 11.44, 1.545], [2.259, 4.111, 8.226], [6.386, 1.856, 12.741], [3.44, 14.258, 14.023], [8.14, 10.501, 5.057], [11.667, 10.701, 3.498], [6.258, 7.813, 7.096], [14.283, 1.789, 1.882], [14.597, 14.426, 6.191], [9.921, 7.141, 5.921], [12.196, 10.34, 8.015], [5.352, 5.507, 7.216], [6.686, 5.727, 0.419], [3.002, 7.181, 10.934], [3.956, 8.135, 1.158], [2.225, 1.648, 2.047], [0.534, 5.137, 3.285], [11.289, 0.809, 1.871], [5.173, 10.817, 9.005], [2.783, 11.472, 1.605], [8.937, 0.715, 13.286], [11.861, 13.278, 5.914], [12.261, 2.889, 11.185], [11.309, 4.052, 3.938], [9.112, 7.186, 3.504], [11.387, 1.307, 12.854], [0.112, 5.857, 10.603], [13.585, 7.833, 3.06], [11.693, 12.615, 13.907], [14.171, 1.953, 8.954], [1.334, 8.95, 2.892], [4.823, 10.859, 5.706], [14.396, 9.553, 9.824], [4.587, 2.61, 5.708], [3.016, 14.357, 3.523]], "S": [[3.332, 7.824, 3.27], [13.891, 12.429, 5.378], [6.217, 8.903, 5.104], [5.847, 9.35, 0.91], [12.567, 0.8, 5.946], [1.788, 13.059, 0.372], [2.237, 4.829, 10.351], [1.762, 11.157, 3.537], [12.185, 9.016, 9.822], [4.637, 3.155, 11.907], [14.474, 6.258, 1.514], [13.252, 14.47, 2.396], [5.693, 5.138, 9.401], [6.429, 4.049, 6.0], [0.176, 3.642, 7.554], [3.118, 5.554, 6.747], [4.723, 8.667, 8.457], [3.162, 1.792, 14.613], [14.4, 10.771, 7.952]], "Se": [[0.364, 14.391, 8.555], [13.007, 14.175, 12.704], [0.008, 2.439, 11.224], [11.803, 2.084, 8.982], [14.616, 6.595, 5.024], [10.034, 13.754, 0.701], [1.161, 7.753, 9.146], [2.899, 11.614, 8.845], [6.464, 11.845, 7.368], [13.688, 3.218, 3.887], [10.339, 12.748, 4.192], [2.006, 9.437, 0.455], [1.798, 1.019, 5.318], [3.463, 2.085, 8.404]], "Te": [[9.693, 4.584, 13.342], [6.3, 0.518, 5.76], [6.257, 11.208, 11.305], [12.27, 2.809, 0.369], [9.822, 1.907, 3.696], [7.179, 3.177, 0.396], [10.914, 12.561, 8.247], [11.806, 5.433, 11.563], [10.792, 4.732, 6.386], [6.883, 5.948, 3.054], [0.15, 10.94, 11.954], [6.915, 1.08, 9.326], [8.41, 7.013, 13.485], [11.066, 6.018, 2.232], [3.006, 14.344, 11.489], [3.99, 10.108, 12.394], [11.863, 8.855, 14.368], [1.116, 6.834, 12.864], [8.651, 7.839, 8.086], [4.202, 6.119, 14.179], [9.176, 13.48, 11.353], [5.363, 1.224, 3.243], [9.239, 9.647, 2.588], [6.341, 12.236, 3.832], [10.003, 11.092, 12.7], [11.924, 8.871, 5.819], [2.839, 4.035, 2.981], [8.461, 2.771, 11.124], [13.115, 11.043, 0.813], [5.87, 13.382, 14.528]]}}, "run_times": ["melt and quench on a learned NEP in LAMMPS, and an anneal on PET-MAD-S 1.6, 6 runs (100 atoms): 818 to 1,587 s each on 4 vCPUs (AMD EPYC, Intel Xeon).", "r²SCAN+rVV10 relaxation in VASP, 6 runs (100 atoms): 621 to 2,519 s each on 16 vCPUs (AMD EPYC, Intel Xeon).", "r²SCAN response to a field in VASP, 4 runs (100 atoms): 3,131 to 3,738 s each on 16 vCPUs (AMD EPYC).", "r²SCAN+rVV10 force constants in VASP, 4 runs (100 atoms): 487 to 947 s each on 16 vCPUs (AMD EPYC, Intel Xeon).", "r²SCAN+rVV10 elastic constants in VASP, 6 runs (100 atoms): 901 to 1,312 s each on 16 vCPUs (AMD EPYC).", "HSE06 levels in VASP, 4 runs (100 atoms): 191 to 265 s each on 16 vCPUs (AMD EPYC, Intel Xeon).", "r²SCAN optical spectrum in VASP, 4 runs (100 atoms): 448 to 1,110 s each on 16 vCPUs (AMD EPYC, Intel Xeon)."]}